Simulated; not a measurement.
{"formula": "C6H4N8O3", "space_group": "C2/c", "property": "band gap", "method": {"name": "HSE06, without phonons or spin–orbit coupling, but for the values that name the coupling", "program": "dft", "known_error": ""}, "notes": ["HSE06's band edges were sought on its k-mesh, at points where the ground state's bands lie at or near their edges, and where its own levels pointed to a narrower gap. So a place that symmetry doesn't fix is usually taken from those bands, and is only rough.", "Coordinates of k are in the reciprocal axes of the conventional cell."], "values": {"band_gap_eV": 3.57, "gap_type": "indirect", "valence_top_at": "Γ", "conduction_bottom_at": "near k = (0.67, 0, −0.78)", "least_direct_gap_eV": 3.72, "least_direct_gap_at": "near k = (0, 0.6, 0)", "band_gap_with_spin_orbit_eV": 3.57}, "structure": {"cell": {"a": 7.029, "b": 10.666, "c": 11.962, "beta": 105.73}, "sites": [["C", "8f", 0.0627, 0.1197, 0.2117], ["C", "8f", 0.139, 0.0226, 0.1519], ["C", "8f", 0.2109, 0.4624, 0.9089], ["H", "8f", -0.0029, 0.3655, 0.9571], ["H", "8f", 0.1315, 0.2796, 0.8793], ["O", "4e", 0, 0.3083, 0.25], ["O", "8f", 0.164, 0.1484, 0.5657], ["N", "8f", 0.0671, 0.0908, 0.6347], ["N", "8f", 0.0994, 0.2367, 0.1909], ["N", "8f", 0.097, 0.3624, 0.9095], ["N", "8f", 0.1994, 0.4313, 0.463]], "relaxed_in": "r²SCAN+rVV10", "starting_structure": "a measured one from the Crystallography Open Database"}, "ground_state": {"method": "r²SCAN+rVV10", "program": "dft", "energy_above_hull_meV_per_atom": 548, "band_gap_eV": 2.59, "magnetic_order": "none"}, "notes_on_the_results": {"notes": ["Spin–orbit coupling doesn't change the gap in r²SCAN on this structure, and so is taken not to change HSE06's.", "The remaining notes are on the crystal's structure and ground state.", "Its volume ends 7% smaller than in the measured structure from which it began. The calculation leaves out thermal and zero-point expansion."]}, "run_times": {"this_property": ["HSE06 single point with band energies, 2 runs (42 atoms, 30 k-points): 25 s (bands at 7 k-points) and 26 s (bands at 1 k-point) on 16 vCPUs (AMD EPYC).", "r²SCAN single point, 2 runs (42 atoms): 8 s (32 k-points) and 11 s (108 k-points) on 16 vCPUs (AMD EPYC).", "r²SCAN single point with band energies, 3 runs (42 atoms, 32 k-points): from 8 s (bands at 45 k-points) to 16 s (bands at 77 k-points) on 16 vCPUs (AMD EPYC), summing to 35 s.", "r²SCAN+SOC single point with band energies (42 atoms, 32 k-points, with a search for the band edges over many further k-points): 23 s on 16 vCPUs (AMD EPYC).", "Together these used 34 vCPU-minutes.", "Of these, the runs added for a study of the band edges with spin–orbit coupling (methods run: r²SCAN, r²SCAN+SOC) used 21 vCPU-minutes.", "A calculation may also rest on runs that weren't added for it."]}}